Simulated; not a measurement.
{"material": "amorphous SiO₂/largely crystalline HfO₂ with an oxide layer of 50% Po and 50% Ta", "family": "dipole layers between amorphous silica and largely crystalline hafnia", "design": {"dopant": "Po", "codopant": "Ta", "share": 50}, "added_cations_1e14_per_cm2": {"Po": 3.63, "Ta": 3.63}, "method": "Learned potentials made this structure. NEP89 quenched the two films, and PET-MAD relaxed them, and then, with every mass set to 25 u, melted the middle of the stack at 5000 K, held it at 3200 K for 4.5 ps, cooled it to 1400 K in 9 ps and then to 100 K, and relaxed it. r²SCAN at 500 eV (PAW, Γ point, dipole correction) then relaxed it for up to 12 steps, towards 0.12 eV/Å. Atoms tagged 0 stayed where the potentials put them, and those tagged 2 moved as one body. The undoped stacks' and crystalline oxides' values were calculated beforehand in the DFT code, with the same PAW files. A threshold shift is the vacuum step of a blank, which is the same stack with a layer of HfO₂, less this stack's.", "check_against_measurements": "This method missed its check: for six elements, differences between mean shifts were 0.32 V off, where 0.25 was allowed and predicting no change gives 0.44. That supports a large change's direction, and not its size. The other quantities are unchecked. No measured shift was compared for Po.", "limits": "There is no silicon channel, gate metal or fixed charge, and the layer was put at the interface by hand. The potentials have no explicit long-range electrostatics. PET-MAD's energies favour large dipoles more than r²SCAN's do, so it probably exaggerates differences between layers. The slab's free faces can set its gap. The melt's height is fixed by an assumed volume for each oxide, which the added thickness mostly repeats.", "note": "This is one small glass. Its step scatters from glass to glass by 0.6 to 1.2 V, depending on the layer, so only the mean of many is a prediction. A state's shares are as the DFT code divides it among the atoms, and another division would give other shares.", "zero_of_the_shifts": "The blank only adds HfO₂ to HfO₂, which should shift nothing, yet its vacuum step lies 0.26 ± 0.05 V from that of the stack with no layer, for an unknown cause. So the zero of these shifts is unsure by about that much, and those from the blank were mostly more negative than the measured ones.", "threshold_shift_of_all_cells_V": {"mean": -0.796, "standard_error": 0.076, "cells": 125, "mean_from_the_stack_with_no_layer": -0.512}, "left_out_of_the_mean_because": "the gap was under 0.2 eV", "r2SCAN": {"vacuum_step_hafnia_less_silica_eV": -3.01, "slab_gap_eV": 0.025, "highest_filled_state_shares": {"O": 0.96, "Si": 0.04, "Hf": 0.0, "Ta": 0.0, "Po": 0.0}, "lowest_empty_state_shares": {"O": 0.45, "Si": 0.01, "Hf": 0.02, "Ta": 0.04, "Po": 0.48}, "threshold_shift_V": 1.426, "largest_force_left_eV_per_angstrom": 0.153, "dopants": {"Po": {"effective_coordination_number": 3.67, "oxygen_bond_angstrom": 2.104, "share_of_its_oxygens_on_Si": 0.62, "share_of_its_oxygens_on_Hf": 0.08}, "Ta": {"effective_coordination_number": 5.3, "oxygen_bond_angstrom": 1.965, "share_of_its_oxygens_on_Si": 0.3, "share_of_its_oxygens_on_Hf": 0.5}}, "Si_O_Si_bridges": 40, "oxygens_on_one_Si": 17, "O_O_bonds": 0}, "structure_from_the_learned_potentials": {"cell_angstrom": [10.5, 10.5, 30.0], "elements": "O O Si O O O O Si O O O Si O O O Si O Si Si O O O O O O O Si O Si Si O O O Si O O Si O Si O Si O O O O Si O O Si O Si O O O O Si O O Si O O Si Si O O Si Si O Si Si O O O Hf O Hf O Hf Hf Hf Hf Hf O O O O O Hf O O O O O O O Hf O Hf O Hf O Hf O O Hf O Hf O Hf O O O Hf O O O O Hf O O O O O Hf O Hf Hf O O O Hf O Hf O O O O Hf O Hf O O O O O O Ta O Ta O O Po O O Po Po O Ta O O O O O Ta O O O O Po O", "tags": "01110110011110011111010011011001010100000110011000001100011110110000110111122212122222121112121122212221112212111122212212121121121111112222212111111111111111111111111111", "positions_angstrom": [[8.967, 6.445, 8.534], [8.598, 8.262, 13.586], [2.552, 2.739, 11.876], [5.123, 6.736, 10.096], [9.405, 0.626, 8.42], [1.338, 2.762, 17.998], [9.406, 4.868, 10.705], [9.169, 3.607, 6.665], [5.308, 5.463, 5.706], [6.248, 9.203, 13.45], [5.071, 5.587, 18.091], [6.307, 6.553, 11.183], [9.911, 8.547, 9.603], [7.286, 8.563, 8.298], [1.901, 3.538, 7.947], [7.77, 9.656, 13.705], [8.755, 5.612, 13.148], [2.043, 4.341, 9.329], [7.372, 1.813, 12.379], [2.317, 9.523, 9.789], [4.008, 9.13, 7.787], [3.609, 4.764, 9.516], [6.119, 5.39, 8.139], [0.86, 5.498, 9.208], [4.891, 0.093, 11.796], [6.472, 9.224, 16.901], [3.455, 10.267, 8.782], [6.582, 1.784, 10.96], [0.804, 9.087, 10.359], [6.698, 5.622, 6.587], [3.082, 10.198, 5.625], [8.363, 3.082, 12.355], [2.336, 0.606, 7.958], [8.781, 6.778, 14.278], [7.866, 4.524, 6.24], [1.183, 8.789, 13.749], [9.377, 0.523, 6.793], [7.292, 7.122, 6.232], [1.704, 3.716, 6.344], [3.676, 7.601, 5.491], [1.979, 0.696, 6.364], [0.236, 10.352, 11.264], [5.325, 4.52, 14.466], [3.804, 6.419, 7.671], [4.608, 0.813, 9.305], [4.744, 9.734, 13.115], [3.016, 3.766, 13.119], [8.884, 2.026, 6.341], [8.414, 7.812, 9.208], [9.402, 3.874, 8.25], [4.685, 5.792, 8.862], [0.396, 0.261, 6.216], [1.765, 3.373, 10.603], [2.424, 1.119, 12.385], [2.661, 4.949, 5.782], [9.754, 5.168, 9.155], [0.123, 4.007, 5.983], [6.387, 1.936, 13.683], [6.205, 2.638, 17.572], [6.895, 5.037, 11.316], [7.573, 7.479, 10.635], [7.172, 8.71, 6.664], [8.358, 4.64, 11.892], [1.314, 7.876, 11.365], [8.358, 9.813, 6.295], [4.127, 9.036, 6.17], [3.829, 6.07, 6.088], [2.122, 2.226, 5.788], [2.152, 7.936, 12.74], [5.032, 1.333, 10.786], [5.762, 9.239, 5.998], [8.18, 0.383, 12.656], [3.619, 8.648, 12.735], [2.995, 6.446, 17.337], [2.639, 8.187, 15.879], [3.704, 9.463, 22.974], [0.202, 5.582, 24.454], [1.951, 1.626, 24.077], [4.858, 8.411, 19.767], [7.199, 4.219, 22.984], [5.303, 5.356, 20.207], [1.952, 6.878, 24.082], [8.942, 5.629, 22.502], [7.204, 8.026, 24.509], [8.94, 0.378, 22.491], [0.202, 8.024, 24.504], [1.796, 8.336, 19.804], [0.201, 4.216, 22.979], [5.71, 10.185, 19.359], [10.182, 6.883, 20.072], [7.286, 1.387, 20.842], [5.455, 8.348, 22.693], [5.623, 2.822, 19.066], [1.951, 5.628, 22.498], [3.301, 0.313, 16.974], [10.422, 8.594, 18.958], [7.199, 2.774, 24.506], [7.201, 9.465, 22.974], [8.948, 3.102, 22.69], [8.967, 5.093, 20.237], [8.951, 8.348, 22.69], [0.2, 9.464, 22.975], [7.196, 0.332, 24.448], [0.465, 4.512, 20.832], [4.438, 9.244, 16.26], [0.006, 9.77, 20.846], [8.947, 1.628, 24.076], [5.45, 3.102, 22.692], [1.925, 0.011, 20.348], [5.453, 5.63, 22.5], [3.733, 9.691, 20.946], [3.79, 6.795, 20.544], [6.896, 5.812, 17.154], [3.227, 1.616, 20.02], [3.703, 0.329, 24.447], [1.953, 3.099, 22.687], [0.202, 2.772, 24.499], [9.159, 1.074, 20.378], [5.449, 0.379, 22.488], [3.702, 8.023, 24.504], [7.12, 4.575, 20.876], [1.952, 8.349, 22.69], [9.806, 1.348, 17.064], [5.453, 6.878, 24.087], [7.162, 1.337, 17.458], [1.966, 3.226, 19.933], [5.45, 1.624, 24.077], [5.53, 6.673, 12.648], [3.635, 4.181, 20.856], [0.194, 0.331, 24.447], [5.377, 1.235, 20.399], [8.315, 5.786, 18.468], [1.752, 6.426, 20.501], [8.77, 10.085, 18.98], [0.708, 2.81, 12.812], [0.672, 1.749, 20.526], [7.198, 5.582, 24.464], [8.95, 6.879, 24.086], [3.698, 2.771, 24.506], [3.702, 4.215, 22.981], [1.949, 0.376, 22.494], [9.065, 3.08, 19.551], [3.702, 5.581, 24.456], [4.96, 7.334, 15.359], [2.162, 5.304, 18.871], [4.34, 10.401, 14.546], [8.051, 10.205, 17.058], [4.096, 8.104, 17.964], [1.591, 1.036, 16.893], [2.604, 6.465, 13.284], [1.916, 2.349, 15.385], [0.586, 0.628, 13.092], [6.301, 7.127, 20.018], [1.017, 7.328, 17.451], [1.182, 4.074, 14.41], [4.606, 2.572, 14.498], [1.117, 10.393, 18.443], [4.369, 6.124, 14.098], [4.985, 2.524, 16.513], [8.168, 10.305, 15.143], [0.839, 10.293, 15.677], [10.292, 6.862, 14.934], [3.064, 5.402, 15.683], [0.719, 8.335, 15.772], [9.87, 3.617, 15.319], [4.094, 2.535, 11.275], [7.198, 3.845, 17.041], [9.601, 8.842, 16.961], [9.696, 3.326, 17.37], [7.735, 6.47, 15.479]]}, "structure_after_r2SCAN": {"cell_angstrom": [10.5, 10.5, 30.0], "elements": "O O Si O O O O Si O O O Si O O O Si O Si Si O O O O O O O Si O Si Si O O O Si O O Si O Si O Si O O O O Si O O Si O Si O O O O Si O O Si O O Si Si O O Si Si O Si Si O O O Hf O Hf O Hf Hf Hf Hf Hf O O O O O Hf O O O O O O O Hf O Hf O Hf O Hf O O Hf O Hf O Hf O O O Hf O O O O Hf O O O O O Hf O Hf Hf O O O Hf O Hf O O O O Hf O Hf O O O O O O Ta O Ta O O Po O O Po Po O Ta O O O O O Ta O O O O Po O", "tags": "01110110011110011111010011011001010100000110011000001100011110110000110111122212122222121112121122212221112212111122212212121121121111112222212111111111111111111111111111", "positions_angstrom": [[8.967, 6.445, 8.534], [8.651, 8.403, 13.403], [2.434, 2.766, 11.854], [5.117, 6.728, 10.111], [9.405, 0.626, 8.42], [1.351, 2.994, 17.86], [9.408, 4.91, 10.701], [9.169, 3.607, 6.665], [5.308, 5.463, 5.706], [6.244, 9.27, 13.5], [4.882, 5.866, 18.03], [6.303, 6.601, 11.197], [9.904, 8.535, 9.579], [7.286, 8.563, 8.298], [1.901, 3.538, 7.947], [7.777, 9.765, 13.546], [8.866, 5.714, 13.099], [2.041, 4.351, 9.303], [7.373, 1.911, 12.242], [2.327, 9.527, 9.784], [4.008, 9.13, 7.787], [3.607, 4.769, 9.526], [6.119, 5.39, 8.139], [0.86, 5.498, 9.208], [5.046, 0.18, 11.757], [6.443, 9.669, 16.693], [3.455, 10.267, 8.782], [6.555, 1.984, 10.842], [0.787, 9.106, 10.286], [6.698, 5.622, 6.587], [3.082, 10.198, 5.625], [8.404, 3.145, 12.334], [2.336, 0.606, 7.958], [8.853, 6.95, 14.154], [7.866, 4.524, 6.24], [1.256, 8.979, 13.607], [9.377, 0.523, 6.793], [7.292, 7.122, 6.232], [1.704, 3.716, 6.344], [3.676, 7.601, 5.491], [1.979, 0.696, 6.364], [0.238, 10.379, 11.18], [5.217, 4.557, 14.279], [3.804, 6.419, 7.671], [4.608, 0.813, 9.305], [4.775, 9.807, 13.039], [2.938, 3.881, 13.004], [8.884, 2.026, 6.341], [8.414, 7.812, 9.208], [9.402, 3.874, 8.25], [4.685, 5.792, 8.862], [0.396, 0.261, 6.216], [1.739, 3.325, 10.514], [2.404, 1.142, 12.404], [2.661, 4.949, 5.782], [9.754, 5.168, 9.155], [0.123, 4.007, 5.983], [6.409, 2.029, 13.557], [6.049, 2.844, 17.24], [6.89, 5.092, 11.398], [7.569, 7.502, 10.642], [7.172, 8.71, 6.664], [8.383, 4.711, 11.896], [1.302, 7.897, 11.305], [8.358, 9.813, 6.295], [4.127, 9.036, 6.17], [3.829, 6.07, 6.088], [2.122, 2.226, 5.788], [2.198, 8.038, 12.627], [5.037, 1.42, 10.734], [5.762, 9.239, 5.998], [8.107, 0.437, 12.434], [3.668, 8.737, 12.598], [3.055, 6.655, 17.172], [2.757, 8.362, 15.66], [3.552, 9.853, 22.81], [0.051, 5.972, 24.29], [1.799, 2.017, 23.914], [4.719, 8.757, 19.66], [7.048, 4.609, 22.82], [5.173, 5.746, 20.102], [1.8, 7.269, 23.918], [8.79, 6.019, 22.339], [7.052, 8.417, 24.345], [8.788, 0.768, 22.327], [0.05, 8.415, 24.341], [1.652, 8.684, 19.729], [0.05, 4.606, 22.816], [5.551, 10.503, 19.101], [10.03, 7.18, 19.801], [7.127, 1.69, 20.625], [5.303, 8.739, 22.53], [5.464, 2.966, 18.725], [1.799, 6.018, 22.335], [3.2, 0.556, 16.922], [10.332, 8.931, 18.813], [7.048, 3.164, 24.343], [7.05, 9.855, 22.81], [8.796, 3.493, 22.527], [8.811, 5.388, 19.977], [8.799, 8.739, 22.526], [0.049, 9.854, 22.812], [7.044, 0.722, 24.285], [0.326, 4.868, 20.655], [4.346, 9.613, 16.243], [-0.156, 10.132, 20.686], [8.796, 2.018, 23.913], [5.298, 3.492, 22.529], [1.783, 0.384, 20.208], [5.301, 6.021, 22.337], [3.621, 10.102, 20.781], [3.645, 7.162, 20.428], [6.639, 6.155, 16.869], [3.091, 1.978, 19.907], [3.551, 0.719, 24.283], [1.802, 3.489, 22.524], [0.05, 3.162, 24.336], [9.018, 1.426, 20.213], [5.297, 0.769, 22.325], [3.55, 8.414, 24.341], [6.98, 4.91, 20.707], [1.8, 8.739, 22.526], [9.843, 1.54, 16.786], [5.302, 7.268, 23.923], [7.336, 1.808, 17.16], [1.828, 3.578, 19.741], [5.298, 2.015, 23.913], [5.542, 6.791, 12.67], [3.504, 4.557, 20.696], [0.042, 0.722, 24.283], [5.206, 1.532, 20.168], [8.063, 5.989, 18.228], [1.619, 6.742, 20.315], [8.689, 10.442, 18.772], [0.726, 2.859, 12.726], [0.524, 2.108, 20.36], [7.047, 5.972, 24.301], [8.799, 7.269, 23.922], [3.547, 3.161, 24.343], [3.55, 4.606, 22.817], [1.797, 0.766, 22.33], [8.944, 3.399, 19.334], [3.55, 5.971, 24.292], [5.055, 7.162, 15.58], [2.068, 5.627, 18.694], [4.288, 10.554, 14.402], [8.104, 10.509, 16.835], [4.041, 8.394, 17.852], [1.485, 1.373, 16.789], [2.626, 6.591, 13.231], [1.911, 2.582, 15.253], [0.545, 0.623, 12.991], [6.182, 7.503, 19.889], [1.11, 7.733, 17.339], [1.171, 4.233, 14.245], [4.557, 2.579, 14.185], [1.016, 10.7, 18.316], [4.36, 6.196, 14.097], [4.953, 2.356, 16.168], [8.27, 10.49, 14.918], [0.885, 10.503, 15.492], [10.345, 7.092, 14.842], [2.97, 5.505, 15.56], [0.786, 8.582, 15.648], [9.823, 3.853, 15.129], [4.055, 2.538, 11.343], [6.745, 4.212, 16.667], [9.576, 9.106, 16.804], [9.226, 3.465, 17.033], [7.781, 6.69, 15.327]]}, "run_times": ["melt and quench of 2 cells with the learned potential PET-MAD, 64 runs (170 atoms): 2,126 to 9,686 s each on 4 vCPUs (AMD EPYC, Intel Xeon).", "r²SCAN relaxation, 126 runs (170 atoms): 477 to 2,727 s each on 16 vCPUs (AMD EPYC, Intel Xeon).", "HSE06 single point, 4 runs (170 atoms): 732 to 1,342 s each on 16 vCPUs (AMD EPYC, Intel Xeon)."]}